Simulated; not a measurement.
{"material": "A free film of polar orthorhombic (Pca2₁) HfO2 with (001) faces, 6 layers of cations thick, in a 1×2 cell, at its crystal's own lattice, with 2 × (OH⁻ added on the polarisation's positive face and H⁺ added on its negative one) in the cell, doped with 1 × (2 Nd for Hf and 1 O vacancy) in the cell", "series": ["A free film of polar orthorhombic (Pca2₁) HfO2 with (001) faces, 6 layers of cations thick, in a 1×2 cell, at its crystal's own lattice, with 2 × (OH⁻ added on the polarisation's positive face and H⁺ added on its negative one) in the cell, doped with 1 × (a dopant's neutral group) in the cell. What changes is the dopant.", "A free film of HfO2, 6 layers of cations thick, with 4 in each, at its crystal's own lattice, doped with 1 × (2 Nd for Hf and 1 O vacancy) in the cell. What changes is the phase and its face.", "A free film of a compound in the phase polar orthorhombic (Pca2₁) with (001) faces, 6 layers of cations thick, in a 1×2 cell, at its crystal's own lattice, with 2 × (OH⁻ added on the polarisation's positive face and H⁺ added on its negative one) in the cell, doped with 1 × (2 Nd for the host's cation and 1 O vacancy) in the cell. What changes is the compound."], "method": "Plane-wave PAW DFT in VASP 6.6.1, with static nuclei and a 600 eV cutoff, on a neutral periodic film of Hf22Nd2O49H4 with 14 Å of vacuum and a dipole correction. It was cut from the crystal's r²SCAN+rVV10 structure (indexed on a cell of 5.225, 5.015 and 5.038 Å at 90.0°, 90.0° and 90.0°), with a face of 5.015 × 10.449 Å at 90.0°. The 4f shell of Nd is held in the core. Energies are on a 2×1 k-mesh that is shifted off Γ. Levels are on a 2×1 one with Γ, which can miss a band's edge, and so are HSE06's energies, as differences from r²SCAN+rVV10's. One-shot HSE06 is HSE06's energy and levels on r²SCAN+rVV10's orbitals, without self-consistency. There is no vibrational energy, substrate or electrode. The cell has 24 cation sites, 4 in each layer, so the dopants aren't dilute. At each depth the learned potential PET-MAD, with an electrostatic term of ours, searched their sites and surroundings, from the undoped film's r²SCAN+rVV10 structure. The dopants stay in the named layers of cations, or for an anion beside them, and anything that only balances their charge may lie about a layer further. The middle is only 2 layers under a face's, so it isn't the bulk. It is both central layers, which dopants may share, so the sign of the vacuum's step there can depend on which the search took. The faces' water and hydroxyls start as in the undoped film. Their protons may move, and their O may be replaced or taken, but they weren't otherwise searched again. A vacancy is the undoped film's site that ends empty, so one at an adsorbed water's or hydroxyl's place means that this has filled the vacancy in the lattice. r²SCAN+rVV10 relaxed the lowest few, with every atom free and steps from PET-MAD, and the other functionals' values are single points on the lowest that keeps the phase, or failing that the lowest. For the solution energy the undoped film takes up 2 cations of hexagonal Nd2O3 and gives off 2 cations of monoclinic HfO2. By our own mark, a doped film keeps its phase if the bonds of the half of its cations that lie furthest from the dopants are, as vectors, within 0.16 Å of the undoped film's on average.", "known_errors": ["r²SCAN+rVV10's segregation energies, against 4 estimated from annealed surfaces (Y in ZrO2 and Al2O3, Ca in MgO and Mg in Al2O3): 143% off on average (our mark is 50%), and 3 are too large in size; 4 of 4 have the right sign. This missed our marks. Their trends across dopants, and the solution energies, are unchecked.", "The crystals' ionisation energies in HSE06, one-shot or self-consistent, against 9 from photoemission on oxides and GaN: 7% off on average (our mark is 10%), and 3 are too large in size; the changes between them are 71% off (mark 50%), and 24 of 27 go the right way. This missed our marks.", "A search with twice the effort, from another seed, found a lower form, by over 0.05 eV a cell, in 3 of 35 of the dopants' depths that keep their phase. The largest gain was 1.05 eV a cell, or 70% of their mean solution energy.", "With hydrogen on the faces, the levels depend on which of several nearly tied arrangements is lowest. In 33 of our first 94 watered films with several forms, those within 0.1 eV of each other differed by over 0.5 eV in the vacuum's step, and by up to 1.9 eV, or 30% of an ionisation energy.", "In PBEsol, Quantum ESPRESSO's energies for each area differ from VASP's by 1.1% on average, in 82 of our bare films.", "On average over the 348 of our bare HfO2 films that had both, one-shot HSE06 differs from self-consistent HSE06 by 0.3% in the energy for each area, +0.05 eV (+0.6%) in the ionisation energy and +0.13 eV (+2.5%) in the gap.", "Another code, our DFT code, with its own PAW files, puts the polar, antipolar and tetragonal crystals' r²SCAN+rVV10 energies over the monoclinic's within 2.1 meV per cation of VASP's, and within 3.5%.", "A dopant's own empty level may be further off. One-shot gaps are wider than self-consistent ones by 10% in TiO2, 32% in CeO2, and within 5% of them in our other compounds that had both.", "A doped film often has several nearly tied forms, and which is lowest can change the vacuum's step by 1 eV, or as much as its whole size."], "doubts": ["Some of these results are doubtful; see the notes after them."], "thickness_at_the_crystal's_density_nm": 1.51, "the_polarisation's_positive_face": "bottom", "segregation_energy_eV_per_Nd": {"about": "The film's energy with the dopants there, over that with them in its middle.", "in the top layer": {"r²SCAN+rVV10": -0.713, "r²SCAN": -0.668, "PBEsol": -0.532, "LDA": -0.559, "one-shot HSE06": -0.561, "methods_agree_on_the_sign": "yes"}, "in the bottom layer": {"r²SCAN+rVV10": -0.713, "r²SCAN": -0.666, "PBEsol": -0.531, "LDA": -0.542, "one-shot HSE06": -0.508, "methods_agree_on_the_sign": "yes"}}, "about_the_edges": "Against the vacuum beside each face. The film's own edges are its last filled and first empty levels, wherever in the film they lie.", "the_undoped_film's_own_edges_eV": {"r²SCAN+rVV10": {"top": {"ionisation_energy": 5.83, "electron_affinity": 1.64}, "bottom": {"ionisation_energy": 6.91, "electron_affinity": 2.72}, "gap": 4.19}, "one-shot HSE06": {"top": {"ionisation_energy": 6.58, "electron_affinity": 1.32}, "bottom": {"ionisation_energy": 7.66, "electron_affinity": 2.4}, "gap": 5.26}}, "about_the_sites": "Coordinations are Hoppe's effective ones, with their weighted bond lengths, and charges are Bader's. A vacancy's place is the undoped film's O site that is left over when the others are paired with the doped film's anions. Those often move so that two or more sites share the vacancy, and another of them, a few Å away, could then as well have been given.", "with_the_dopants": {"in the top layer": {"search": "PET-MAD relaxed 1378 starts, of which 1 left the phase, and r²SCAN+rVV10 relaxed 3. Of PET-MAD's starts, 21 came from the forms that like dopants or hosts take. The others ended +0.00 and +0.06 eV from this one.", "r²SCAN+rVV10_change_in_the_bonds_far_from_them_A": 0.02, "that_change_in_each_layer_from_the_top_A": [0.97, 0.45, 0.17, 0.04, 0.02, 0.01], "solution_energy_eV_per_Nd": {"r²SCAN+rVV10": -0.679, "r²SCAN": -0.676, "PBEsol": -0.602, "LDA": -0.655, "one-shot HSE06": -0.681, "methods_agree_on_the_sign": "yes"}, "change_from_the_undoped_film_in_the_top's_vacuum_over_the_bottom's_eV": {"r²SCAN+rVV10": -0.29, "r²SCAN": -0.29, "PBEsol": -0.29, "LDA": -0.3}, "the_film's_own_edges_eV": {"r²SCAN+rVV10": {"top": {"ionisation_energy": 5.3, "electron_affinity": 1.03}, "bottom": {"ionisation_energy": 6.67, "electron_affinity": 2.4}, "gap": 4.27}, "one-shot HSE06": {"top": {"ionisation_energy": 6.06, "electron_affinity": 0.99}, "bottom": {"ionisation_energy": 7.43, "electron_affinity": 2.36}, "gap": 5.07}}, "r²SCAN+rVV10_sites": [{"what": "Nd", "depth_under_the_top_layer_A": -0.4, "coordination": 4.9, "bond_A": 2.341, "bader_charge_e": 2.17}, {"what": "Nd", "depth_under_the_top_layer_A": -0.2, "distances_to_those_before_A": [5.02], "coordination": 5.5, "bond_A": 2.357, "bader_charge_e": 2.21}, {"what": "O vacancy", "depth_under_the_top_layer_A": -1.11, "distances_to_those_before_A": [1.89, 3.92]}]}, "in the middle": {"search": "PET-MAD relaxed 858 starts, of which 351 left the phase, and r²SCAN+rVV10 relaxed 3. Of PET-MAD's starts, 16 came from the forms that like dopants or hosts take. The others ended -0.37 (out of the phase) and +0.00 eV from this one.", "r²SCAN+rVV10_change_in_the_bonds_far_from_them_A": 0.15, "that_change_in_each_layer_from_the_top_A": [0.49, 0.53, 0.42, 0.2, 0.06, 0.03], "solution_energy_eV_per_Nd": {"r²SCAN+rVV10": 0.033, "r²SCAN": -0.008, "PBEsol": -0.07, "LDA": -0.096, "one-shot HSE06": -0.12, "methods_agree_on_the_sign": "no"}, "change_from_the_undoped_film_in_the_top's_vacuum_over_the_bottom's_eV": {"r²SCAN+rVV10": 1.49, "r²SCAN": 1.49, "PBEsol": 1.4, "LDA": 1.41}, "the_film's_own_edges_eV": {"r²SCAN+rVV10": {"top": {"ionisation_energy": 7.0, "electron_affinity": 2.77}, "bottom": {"ionisation_energy": 6.58, "electron_affinity": 2.35}, "gap": 4.23}, "one-shot HSE06": {"top": {"ionisation_energy": 7.76, "electron_affinity": 2.4}, "bottom": {"ionisation_energy": 7.34, "electron_affinity": 1.98}, "gap": 5.36}}, "r²SCAN+rVV10_sites": [{"what": "Nd", "depth_under_the_top_layer_A": 5.2, "coordination": 6.0, "bond_A": 2.338, "bader_charge_e": 2.13}, {"what": "Nd", "depth_under_the_top_layer_A": 4.96, "distances_to_those_before_A": [3.5], "coordination": 6.0, "bond_A": 2.339, "bader_charge_e": 2.14}, {"what": "O vacancy", "depth_under_the_top_layer_A": 3.48, "distances_to_those_before_A": [3.17, 1.83]}]}, "in the bottom layer": {"search": "PET-MAD relaxed 1222 starts, of which 0 left the phase, and r²SCAN+rVV10 relaxed 3. Of PET-MAD's starts, 15 came from the forms that like dopants or hosts take. The others ended +0.00 and +0.00 eV from this one.", "r²SCAN+rVV10_change_in_the_bonds_far_from_them_A": 0.02, "that_change_in_each_layer_from_the_top_A": [0.01, 0.02, 0.03, 0.08, 0.27, 0.88], "solution_energy_eV_per_Nd": {"r²SCAN+rVV10": -0.68, "r²SCAN": -0.674, "PBEsol": -0.601, "LDA": -0.638, "one-shot HSE06": -0.627, "methods_agree_on_the_sign": "yes"}, "change_from_the_undoped_film_in_the_top's_vacuum_over_the_bottom's_eV": {"r²SCAN+rVV10": 0.4, "r²SCAN": 0.4, "PBEsol": 0.4, "LDA": 0.43}, "the_film's_own_edges_eV": {"r²SCAN+rVV10": {"top": {"ionisation_energy": 5.39, "electron_affinity": 1.65}, "bottom": {"ionisation_energy": 6.07, "electron_affinity": 2.32}, "gap": 3.74}, "one-shot HSE06": {"top": {"ionisation_energy": 6.17, "electron_affinity": 1.32}, "bottom": {"ionisation_energy": 6.84, "electron_affinity": 2.0}, "gap": 4.85}}, "r²SCAN+rVV10_sites": [{"what": "Nd", "depth_under_the_top_layer_A": 12.83, "coordination": 6.7, "bond_A": 2.444, "bader_charge_e": 2.19}, {"what": "Nd", "depth_under_the_top_layer_A": 12.67, "distances_to_those_before_A": [3.63], "coordination": 5.7, "bond_A": 2.392, "bader_charge_e": 2.18}, {"what": "O vacancy", "depth_under_the_top_layer_A": 13.87, "distances_to_those_before_A": [2.29, 2.29]}]}}, "r²SCAN+rVV10_structure_with_the_dopants_in_the_bottom_layer": {"cell_A": [[5.015, 0.0, 0.0], [0.0, 10.449, 0.0], [0.0, 0.0, 30.8]], "fractional_positions": {"H": "0.4292 0.6491 0.7723; 0.4713 0.1317 0.7719; 0.7536 0.9764 0.2519; 0.2321 0.2874 0.2277", "O": "0.9740 0.9120 0.7427; 0.4492 0.6717 0.7422; 0.4581 0.1189 0.7410; 0.5035 0.3935 0.7396; 0.9164 0.6816 0.6840; 0.9461 0.1781 0.6831; 0.0502 0.4312 0.6824; 0.4938 0.8799 0.6713; 0.9906 0.9178 0.6608; 0.4543 0.6213 0.6599; 0.4668 0.1270 0.6591; 0.5392 0.3747 0.6577; 0.9289 0.5799 0.5995; 0.0817 0.3258 0.5975; 0.9480 0.0815 0.5941; 0.0817 0.8196 0.5928; 0.5616 0.8936 0.5827; 0.4721 0.6436 0.5790; 0.5514 0.3914 0.5781; 0.4743 0.1421 0.5772; 0.0863 0.4449 0.5165; 0.0921 0.9458 0.5159; 0.9451 0.6909 0.5143; 0.9388 0.1951 0.5140; 0.5601 0.8773 0.4983; 0.4744 0.6260 0.4970; 0.5538 0.3772 0.4961; 0.4712 0.1288 0.4954; 0.0860 0.8245 0.4350; 0.9335 0.0737 0.4348; 0.9396 0.5743 0.4323; 0.0834 0.3285 0.4317; 0.5550 0.8920 0.4167; 0.4677 0.6396 0.4159; 0.5504 0.3912 0.4139; 0.4659 0.1420 0.4123; 0.9473 0.1878 0.3553; 0.0747 0.9386 0.3516; 0.9668 0.6809 0.3503; 0.0322 0.4248 0.3411; 0.5588 0.8823 0.3368; 0.4875 0.6475 0.3357; 0.5198 0.3953 0.3320; 0.4722 0.1297 0.3263; 0.1492 0.7914 0.2784; 0.7597 0.5870 0.2666; 0.9951 0.0788 0.2655; 0.6060 0.9125 0.2546; 0.2415 0.3361 0.2542", "Hf": "0.1922 0.7950 0.7066; 0.7513 0.0187 0.7013; 0.6896 0.5151 0.6999; 0.2988 0.2764 0.6994; 0.7482 0.7492 0.6236; 0.2708 0.4963 0.6177; 0.7431 0.2402 0.6177; 0.2709 0.9903 0.6174; 0.7419 0.5273 0.5378; 0.2812 0.7739 0.5367; 0.2798 0.2758 0.5364; 0.7463 0.0268 0.5362; 0.7453 0.7409 0.4557; 0.2769 0.9939 0.4557; 0.2779 0.4935 0.4554; 0.7444 0.2439 0.4537; 0.2858 0.7781 0.3753; 0.7358 0.0298 0.3731; 0.7338 0.5256 0.3714; 0.2860 0.2809 0.3710; 0.7678 0.7569 0.2947; 0.2745 0.9776 0.2930", "Nd": "0.8014 0.2693 0.2905; 0.2457 0.5428 0.2851"}}, "notes_on_the_results": {"doubts": ["The film with the dopants in the middle is only metastable. Another, in which the bonds far from them change by 0.38 Å, lies 0.37 eV a cell lower in r²SCAN+rVV10. No barrier towards the lower film was calculated, so this one may only rest on a shoulder on the way there.", "With the dopants in the middle, the bonds of a face's layer change by 0.49 Å, though the film passes our mark, so the values that count from it include that rearrangement.", "The undoped film may have such a lower form too, whether or not its own record has found one, so this doesn't show that the dopants cause it."]}, "run_times": ["a crystal's r²SCAN+rVV10 relaxation in VASP, with steps from PET-MAD, 2 runs (5 to 12 atoms): 235 to 430 s each on 8 vCPUs (AMD EPYC).", "a search of the faces with the learned potential PET-MAD, 4 runs (36 to 78 atoms): 380 to 760 s each on 16 vCPUs (AMD EPYC, Intel Xeon).", "a film's r²SCAN+rVV10 relaxation in VASP, with steps from PET-MAD, 12 runs (77 to 78 atoms): 878 to 2,253 s each on 16 vCPUs (AMD EPYC, Intel Xeon).", "a search of the dopants' sites with the learned potential PET-MAD, 16 runs (77 atoms): 278 to 858 s each on 32 vCPUs (AMD EPYC, Intel Xeon).", "a search of the dopants' sites with the learned potential PET-MAD, 11 runs (77 atoms): 60 to 117 s each on 8 vCPUs (AMD EPYC, Intel Xeon).", "a film's single points in VASP, in r²SCAN+rVV10, r²SCAN, PBEsol and the LDA, with Bader's charges by critic2, 4 runs (77 to 78 atoms): 1,247 to 1,671 s each on 16 vCPUs (AMD EPYC, Intel Xeon).", "a film's one-shot HSE06 single point in VASP, after one in r²SCAN+rVV10, 4 runs (77 to 78 atoms): 570 to 779 s each on 32 vCPUs (AMD EPYC).", "a crystal's single points in VASP, in r²SCAN+rVV10, r²SCAN, PBEsol and the LDA, with Bader's charges by critic2, 2 runs (5 to 24 atoms): 89 to 327 s each on 8 vCPUs (AMD EPYC).", "a crystal's one-shot HSE06 single point in VASP, after one in r²SCAN+rVV10, 3 runs (5 to 24 atoms): 54 to 200 s each on 8 vCPUs (AMD EPYC).", "a crystal's r²SCAN+rVV10 relaxation in VASP, with steps from PET-MAD (12 atoms): 473 s on 16 vCPUs (AMD EPYC).", "a crystal's single points in VASP, in r²SCAN+rVV10, r²SCAN, PBEsol and the LDA, with Bader's charges by critic2 (12 atoms): 176 s on 16 vCPUs (AMD EPYC)."]}